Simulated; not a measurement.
{"formula": "MnNi2Pd", "space_group": "P4/mmm", "property": "electric field gradients and quadrupole couplings", "method": {"name": "r²SCAN", "program": "our DFT code", "known_error": "In our tests on 74 crystals, none a known magnet or with a U, 83 quadrupole couplings lay typically 10% from the measured ones, but small ones can be far off, and in four salts with nearly degenerate d orbitals Fe's Mössbauer splittings were mostly 1.6 to 3 times too large."}, "notes": ["The gradients are for atoms at rest. Vzz is the tensor's principal value of largest size. A coupling is the size of eQVzz/h, for the isotope's tabulated quadrupole moment Q (Stone, IAEA, INDC(NDS)-0833, 2021).", "The gradient at Pd is what is left of large parts that cancel. In our repeats of gradients over 0.3 × 10²¹ V/m² that passed our other checks, our DFT code's and VASP's sizes differed by over a quarter at 3 of 36 sites of Pd and 12 of 55 of Pt.", "The gradient at Ni is less sure than the known error says. In our repeats of gradients over 0.3 × 10²¹ V/m² that passed our other checks, our DFT code's and VASP's sizes differed by over a quarter at 17 of 48 sites of Ni and 12 of 44 of Ir, against 4% of all others.", "The gradients are those of the magnetic state, whose order, uneven filling of the orbitals or slight distortion can give a site a gradient or an asymmetry that the structure's symmetry forbids. Where it makes a site's atoms differ, the largest is given. An NQR line leaves out the hyperfine field of that order, which would split it.", "The remaining notes are on the crystal's structure and ground state.", "r²SCAN can give a metal moments that are too large, or that the real one lacks, and can choose the wrong order."], "caution": "Some of these results are doubtful; see the notes after them.", "structure": {"cell": {"a": 3.693, "c": 3.658}, "sites": [["Mn", "1a", 0, 0, 0], ["Ni", "2e", 0, 0.5, 0.5], ["Pd", "1c", 0.5, 0.5, 0]], "relaxed_in": "r²SCAN", "starting_structure": "a calculated one from the Alexandria database"}, "values": {"sites": {"Mn": {"Vzz_1e21_V_per_m2": 1.0, "asymmetry": 0.0, "Vzz_axis": "along c", "isotope": "55Mn", "quadrupole_coupling_size_MHz": 7.95, "highest_NQR_line_MHz": 2.39}, "Ni": {"Vzz_1e21_V_per_m2": -1.09, "asymmetry": 0.83, "isotope": "61Ni", "quadrupole_coupling_size_MHz": 4.28, "highest_NQR_line_MHz": 2.37}, "Pd": {"Vzz_1e21_V_per_m2": -0.71, "asymmetry": 0.0, "isotope": "105Pd", "quadrupole_coupling_size_MHz": 11.3, "highest_NQR_line_MHz": 3.38}}}, "ground_state": {"method": "r²SCAN", "program": "our DFT code", "energy_above_hull_meV_per_atom": 61, "magnetic_order": "ferromagnetic"}, "notes_on_the_results": {"notes": ["By Löwdin's projections, Mn's d orbitals hold 5.62 electrons, and dxy + dx²−y² − (dxz + dyz)/2 − dz² is 0.00, with z along the axis of Vzz. These counts move charge from anions to cations, so they compare only between sites with like neighbours, and to about 0.03 electron. A positive imbalance makes Vzz more positive, but uneven p orbitals, which aren't counted, often outweigh it.", "At Ni and Pd, a coarser mesh of k-points may change the gradient by up to a quarter, or by 0.04 × 10²¹ V/m² where it is small.", "Where the asymmetry is near 1, Vzz's sign and axis say little."]}, "run_times": {"this_property": ["Our DFT code, r²SCAN single point with electric field gradients, 2 runs (4 atoms, spin-polarised): 25 s (7,680 k-points) and 2.7 min (19,800 k-points) on 16 vCPUs.", "Our DFT code, r²SCAN single point (4 atoms, 4,056 k-points, spin-polarised): 2.2 min on 4 vCPUs (Intel Xeon).", "Together these used 58 vCPU-minutes."]}}